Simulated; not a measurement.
{"material": "amorphous SiO₂/largely crystalline HfO₂ with an oxide layer of 50% Lu and 50% Yb", "family": "dipole layers between amorphous silica and largely crystalline hafnia", "design": {"dopant": "Lu", "codopant": "Yb", "share": 50}, "added_cations_1e14_per_cm2": {"Lu": 3.63, "Yb": 3.63}, "method": "Learned potentials made this structure. NEP89 quenched the two films, and PET-MAD relaxed them, and then, with every mass set to 25 u, melted the middle of the stack at 5000 K, held it at 3200 K for 4.5 ps, cooled it to 1400 K in 9 ps and then to 100 K, and relaxed it. r²SCAN in VASP at 420 eV (PAW, Γ point, dipole correction) then relaxed it for up to 12 steps, towards 0.12 eV/Å. Atoms tagged 0 stayed where the potentials put them, and those tagged 2 moved as one body. A threshold shift is the vacuum step of a blank, which is the same stack with a layer of HfO₂, less this stack's. The learned potential is poor for open 4f shells, so it melted Lu in place of Yb, and only the DFT relaxation tells the two apart. There Yb is trivalent, with its 4f electrons held in the core, so their levels are left out of the gap. Our DFT code has no PAW file of Eu, Gd or Yb with 4f in the core, so VASP calculated these cells. The undoped ones are our DFT code's.", "check_against_measurements": "This method missed its check: for six elements, differences between mean shifts were 0.32 V off, where 0.25 was allowed and predicting no change gives 0.44. That supports a large change's direction, and not its size. The other quantities are unchecked. No measured shift was compared for Lu. No measured shift was compared for Yb.", "limits": "There is no silicon channel, gate metal or fixed charge, and the layer was put at the interface by hand. The potentials have no explicit long-range electrostatics. PET-MAD's energies favour large dipoles more than r²SCAN's do, so it probably exaggerates differences between layers. The slab's free faces can set its gap. The melt's height is fixed by an assumed volume for each oxide, which the added thickness mostly repeats.", "note": "This is one small glass. Its step scatters from glass to glass by 0.6 to 1.2 V, depending on the layer, so only the mean of many is a prediction. A state's shares are of its weight inside VASP's PAW spheres, and another division would give other shares.", "zero_of_the_shifts": "The blank only adds HfO₂ to HfO₂, which should shift nothing, yet its vacuum step lies 0.26 ± 0.05 V from that of the stack with no layer, for an unknown cause. So the zero of these shifts is unsure by about that much, and those from the blank were mostly more negative than the measured ones.", "threshold_shift_of_all_cells_V": {"mean": -0.288, "standard_error": 0.083, "cells": 128, "mean_from_the_stack_with_no_layer": -0.023}, "r2SCAN": {"vacuum_step_hafnia_less_silica_eV": -0.687, "slab_gap_eV": 4.235, "highest_filled_state_shares": {"Si": 0.0, "O": 0.91, "Hf": 0.04, "Lu": 0.03, "Yb": 0.02}, "lowest_empty_state_shares": {"Si": 0.0, "O": 0.2, "Hf": 0.74, "Lu": 0.04, "Yb": 0.03}, "threshold_shift_V": -1.334, "largest_force_left_eV_per_angstrom": 0.34, "dopants": {"Lu": {"effective_coordination_number": 5.14, "oxygen_bond_angstrom": 2.197, "share_of_its_oxygens_on_Si": 0.32, "share_of_its_oxygens_on_Hf": 0.77}, "Yb": {"effective_coordination_number": 5.35, "oxygen_bond_angstrom": 2.196, "share_of_its_oxygens_on_Si": 0.17, "share_of_its_oxygens_on_Hf": 0.78}}, "Si_O_Si_bridges": 44, "oxygens_on_one_Si": 8, "O_O_bonds": 0}, "structure_from_the_learned_potentials": {"cell_angstrom": [10.5, 10.5, 29.0], "elements": "Si O O Si O O Si O O O O O O O O O O O Si Si O Si O O O O Si Si O O Si O O Si Si O Si O Si Si O O O O Si Si O O O O O O O Si Si O O O Si Si Si O O Si O O O Si O O O Si O Hf Hf O Hf O O O Hf O O Hf O O O O O O Hf Hf Hf O O O O Hf O Hf Hf O O Hf Hf O O Hf O Hf Hf O Hf O Hf O Hf O O O O O Hf O O Hf O O O Hf O O O O O O O O O O O Hf O Hf O Lu O Lu O Lu O O O O Yb Lu O O Yb O O Yb Yb O", "tags": "11011001011100100110111101100100010001010000011110010010001101101000101011122212211221222112121122221112122112222112111122112212112121122122111211111111111111111111", "positions_angstrom": [[4.134, 10.155, 11.451], [3.289, 6.617, 9.799], [6.627, 9.704, 5.345], [1.363, 1.004, 11.16], [8.718, 5.979, 11.7], [6.718, 4.893, 7.539], [4.509, 2.993, 8.252], [5.9, 2.881, 9.054], [7.6, 8.615, 7.637], [9.259, 0.641, 14.47], [5.935, 6.257, 11.798], [6.867, 9.677, 10.131], [5.556, 5.339, 5.202], [1.045, 4.351, 5.862], [4.056, 9.858, 9.853], [8.348, 3.036, 8.202], [1.243, 9.675, 5.476], [7.326, 4.642, 10.165], [1.1, 5.595, 13.438], [0.204, 8.68, 6.252], [4.091, 8.831, 12.365], [6.938, 10.111, 11.712], [10.235, 9.238, 12.872], [0.104, 4.552, 12.766], [4.457, 6.346, 7.321], [6.966, 8.824, 12.758], [1.838, 6.47, 10.526], [7.862, 9.688, 6.422], [9.864, 2.401, 6.165], [1.235, 5.072, 10.04], [4.021, 10.445, 8.361], [7.293, 3.114, 5.754], [2.915, 6.08, 5.228], [0.754, 3.554, 9.776], [3.371, 5.82, 8.384], [4.822, 3.277, 6.672], [7.117, 3.914, 8.782], [0.861, 10.452, 10.018], [1.555, 5.878, 6.118], [7.243, 6.07, 10.906], [3.652, 4.265, 8.801], [3.831, 10.454, 5.241], [1.917, 5.953, 7.699], [3.85, 1.557, 8.451], [6.113, 4.17, 6.2], [9.629, 0.251, 12.954], [7.293, 7.142, 9.715], [1.056, 7.839, 10.193], [8.278, 0.431, 12.034], [1.891, 1.73, 6.094], [5.171, 9.845, 7.38], [1.681, 2.454, 10.538], [8.015, 0.734, 6.91], [0.844, 2.901, 6.598], [9.259, 4.338, 11.872], [9.223, 9.119, 5.744], [2.683, 10.059, 7.526], [0.941, 3.118, 8.212], [0.271, 9.048, 9.458], [7.733, 8.613, 9.264], [2.395, 0.167, 6.039], [1.814, 6.421, 12.155], [5.513, 0.426, 11.859], [8.362, 2.306, 6.731], [0.268, 1.222, 12.316], [4.749, 7.971, 5.322], [0.517, 7.113, 5.86], [4.431, 6.442, 5.707], [9.222, 8.89, 9.834], [0.293, 8.938, 7.859], [9.787, 3.598, 10.494], [5.069, 9.499, 5.781], [5.758, 8.388, 17.858], [0.431, 2.127, 19.496], [3.743, 3.986, 18.566], [3.724, 9.173, 21.979], [4.842, 7.425, 22.268], [6.207, 0.422, 23.74], [3.554, 6.945, 13.838], [3.723, 5.678, 21.98], [4.84, 0.424, 22.265], [5.011, 2.492, 18.073], [2.837, 5.849, 19.316], [7.505, 9.167, 23.369], [3.724, 2.176, 21.978], [5.047, 5.574, 18.006], [8.975, 5.671, 21.98], [6.251, 2.168, 21.782], [8.65, 0.418, 23.79], [5.216, 4.066, 14.712], [0.91, 5.619, 19.629], [2.257, 9.172, 23.372], [8.726, 4.559, 17.832], [3.4, 3.925, 23.792], [5.217, 7.362, 20.14], [1.703, 0.791, 18.637], [8.649, 3.916, 23.789], [4.839, 3.926, 22.266], [8.654, 7.419, 23.796], [7.502, 2.167, 23.366], [5.471, 7.4, 13.381], [0.473, 9.216, 17.64], [2.631, 6.917, 16.799], [2.254, 2.174, 23.368], [3.884, 7.385, 18.297], [0.958, 3.924, 23.742], [8.976, 9.167, 21.979], [6.139, 9.387, 19.629], [10.202, 4.04, 20.149], [10.094, 7.419, 22.271], [10.09, 3.919, 22.266], [1.005, 9.162, 21.788], [7.505, 5.668, 23.369], [10.231, 0.367, 20.201], [1.01, 9.357, 19.545], [3.406, 7.426, 23.798], [6.314, 5.595, 19.667], [0.168, 7.452, 20.007], [4.992, 0.362, 20.154], [4.992, 4.001, 20.196], [6.253, 9.165, 21.784], [6.212, 7.419, 23.742], [9.071, 1.818, 16.061], [0.064, 5.539, 17.668], [6.208, 3.922, 23.74], [2.254, 5.674, 23.372], [7.251, 6.408, 14.095], [1.001, 2.168, 21.784], [7.468, 3.936, 19.258], [1.886, 0.188, 16.619], [6.252, 5.669, 21.784], [1.892, 4.847, 14.613], [1.002, 5.668, 21.786], [7.43, 5.181, 16.486], [2.869, 8.818, 19.132], [3.4, 0.425, 23.79], [8.974, 2.166, 21.976], [1.603, 9.182, 15.245], [0.963, 7.418, 23.747], [0.959, 0.424, 23.741], [7.155, 2.238, 15.841], [7.067, 7.154, 16.613], [9.444, 3.742, 15.784], [10.09, 0.418, 22.266], [9.519, 2.48, 18.051], [1.145, 3.794, 16.403], [8.773, 7.9, 15.838], [8.844, 7.696, 13.666], [0.378, 6.891, 14.145], [2.069, 8.481, 13.351], [7.798, 6.459, 18.574], [2.71, 0.378, 11.868], [0.763, 1.715, 16.069], [7.412, 0.193, 19.078], [7.283, 4.224, 14.535], [6.418, 2.02, 19.573], [3.289, 3.816, 16.596], [5.406, 7.257, 15.496], [3.882, 5.607, 15.448], [1.75, 3.555, 18.707], [8.172, 3.585, 12.726], [0.538, 7.59, 16.357], [4.934, 2.329, 15.986], [3.608, 0.72, 15.981]]}, "structure_after_r2SCAN": {"cell_angstrom": [10.5, 10.5, 29.0], "elements": "Si O O Si O O Si O O O O O O O O O O O Si Si O Si O O O O Si Si O O Si O O Si Si O Si O Si Si O O O O Si Si O O O O O O O Si Si O O O Si Si Si O O Si O O O Si O O O Si O Hf Hf O Hf O O O Hf O O Hf O O O O O O Hf Hf Hf O O O O Hf O Hf Hf O O Hf Hf O O Hf O Hf Hf O Hf O Hf O Hf O O O O O Hf O O Hf O O O Hf O O O O O O O O O O O Hf O Hf O Lu O Lu O Lu O O O O Yb Lu O O Yb O O Yb Yb O", "tags": "11011001011100100110111101100100010001010000011110010010001101101000101011122212211221222112121122221112122112222112111122112212112121122122111211111111111111111111", "positions_angstrom": [[4.158, 10.152, 11.452], [3.278, 6.623, 9.793], [6.627, 9.704, 5.345], [1.395, 1.006, 11.168], [8.775, 5.943, 11.69], [6.718, 4.893, 7.539], [4.509, 2.993, 8.252], [5.899, 2.886, 9.052], [7.6, 8.615, 7.637], [9.296, 0.562, 14.462], [5.981, 6.278, 11.751], [6.85, 9.637, 10.143], [5.556, 5.339, 5.202], [1.045, 4.351, 5.862], [4.065, 9.86, 9.851], [8.348, 3.036, 8.202], [1.243, 9.675, 5.476], [7.35, 4.637, 10.154], [1.114, 5.527, 13.411], [0.204, 8.68, 6.252], [4.108, 8.816, 12.351], [6.958, 10.088, 11.719], [10.217, 9.167, 12.815], [0.136, 4.477, 12.729], [4.457, 6.346, 7.321], [6.995, 8.802, 12.761], [1.823, 6.463, 10.513], [7.862, 9.688, 6.422], [9.864, 2.401, 6.165], [1.21, 5.079, 10.004], [4.021, 10.445, 8.361], [7.293, 3.114, 5.754], [2.915, 6.08, 5.228], [0.761, 3.546, 9.773], [3.371, 5.82, 8.384], [4.822, 3.277, 6.672], [7.117, 3.914, 8.782], [0.92, 10.459, 10.004], [1.555, 5.878, 6.118], [7.305, 6.061, 10.896], [3.652, 4.265, 8.801], [3.831, 10.454, 5.241], [1.917, 5.953, 7.699], [3.85, 1.557, 8.451], [6.113, 4.17, 6.2], [9.648, 0.192, 12.938], [7.418, 7.124, 9.701], [1.036, 7.834, 10.196], [8.294, 0.417, 12.025], [1.891, 1.73, 6.094], [5.171, 9.845, 7.38], [1.693, 2.466, 10.555], [8.015, 0.734, 6.91], [0.844, 2.901, 6.598], [9.28, 4.291, 11.848], [9.223, 9.119, 5.744], [2.683, 10.059, 7.526], [0.941, 3.118, 8.212], [0.286, 9.069, 9.461], [7.756, 8.621, 9.264], [2.395, 0.167, 6.039], [1.823, 6.371, 12.136], [5.539, 0.413, 11.869], [8.362, 2.306, 6.731], [0.293, 1.172, 12.322], [4.749, 7.971, 5.322], [0.517, 7.113, 5.86], [4.431, 6.442, 5.707], [9.229, 8.99, 9.814], [0.293, 8.938, 7.859], [9.786, 3.562, 10.46], [5.069, 9.499, 5.781], [5.842, 8.37, 17.764], [0.529, 2.122, 19.421], [3.84, 3.976, 18.471], [3.837, 9.179, 21.858], [4.954, 7.431, 22.147], [6.32, 0.428, 23.62], [3.6, 6.9, 13.777], [3.836, 5.684, 21.859], [4.952, 0.43, 22.145], [5.092, 2.486, 18.0], [2.938, 5.842, 19.226], [7.618, 9.173, 23.248], [3.837, 2.182, 21.857], [5.133, 5.565, 17.896], [9.088, 5.677, 21.859], [6.364, 2.174, 21.661], [8.762, 0.424, 23.67], [5.283, 4.029, 14.668], [1.019, 5.605, 19.537], [2.369, 9.178, 23.252], [8.82, 4.543, 17.762], [3.513, 3.932, 23.671], [5.3, 7.359, 20.026], [1.762, 0.772, 18.537], [8.762, 3.922, 23.669], [4.952, 3.932, 22.145], [8.767, 7.426, 23.676], [7.614, 2.173, 23.246], [5.513, 7.381, 13.353], [0.548, 9.172, 17.565], [2.692, 6.862, 16.737], [2.367, 2.18, 23.247], [3.962, 7.368, 18.204], [1.071, 3.93, 23.621], [9.089, 9.173, 21.858], [6.217, 9.392, 19.522], [10.288, 4.048, 20.041], [10.206, 7.425, 22.15], [10.202, 3.925, 22.146], [1.118, 9.169, 21.668], [7.617, 5.674, 23.248], [10.332, 0.368, 20.1], [1.1, 9.359, 19.455], [3.518, 7.432, 23.678], [6.392, 5.586, 19.565], [0.282, 7.44, 19.898], [5.092, 0.373, 20.053], [5.085, 4.005, 20.091], [6.365, 9.172, 21.664], [6.325, 7.426, 23.621], [9.161, 1.8, 16.005], [0.167, 5.503, 17.582], [6.321, 3.928, 23.619], [2.366, 5.68, 23.251], [7.283, 6.377, 14.036], [1.114, 2.174, 21.663], [7.538, 3.929, 19.151], [1.933, 0.122, 16.549], [6.365, 5.675, 21.663], [1.931, 4.791, 14.575], [1.115, 5.674, 21.665], [7.519, 5.157, 16.426], [2.95, 8.828, 18.977], [3.513, 0.431, 23.67], [9.086, 2.173, 21.855], [1.661, 9.102, 15.182], [1.075, 7.425, 23.626], [1.071, 0.43, 23.621], [7.246, 2.224, 15.811], [7.129, 7.112, 16.553], [9.534, 3.709, 15.697], [10.203, 0.424, 22.146], [9.643, 2.503, 17.963], [1.223, 3.716, 16.355], [8.841, 7.829, 15.785], [8.883, 7.64, 13.652], [0.394, 6.824, 14.115], [2.14, 8.392, 13.33], [7.882, 6.444, 18.492], [2.755, 0.402, 11.861], [0.837, 1.664, 15.999], [7.475, 0.206, 18.966], [7.347, 4.184, 14.516], [6.498, 2.023, 19.474], [3.352, 3.757, 16.524], [5.456, 7.196, 15.442], [3.934, 5.547, 15.384], [1.857, 3.541, 18.66], [8.18, 3.543, 12.68], [0.592, 7.522, 16.307], [5.008, 2.256, 15.931], [3.64, 0.663, 15.905]]}, "run_times": ["melt and quench of 2 cells with the learned potential PET-MAD, 64 runs (164 atoms): 2,031 to 5,452 s each on 4 vCPUs (AMD EPYC, Intel Xeon).", "r²SCAN relaxation in VASP, 128 runs (164 atoms): 2,058 to 8,592 s each on 16 vCPUs (AMD EPYC, Intel Xeon).", "HSE06 single point in VASP, 4 runs (164 atoms): 1,301 to 2,022 s each on 16 vCPUs (AMD EPYC, Intel Xeon)."]}